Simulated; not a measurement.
{"formula": "GdPSeS3", "space_group": "P-1", "property": "magnetic ground state among collinear orders", "method": {"name": "r²SCAN+rVV10", "program": "dft", "known_error": "On compounds whose moments are Gd's in our tests, it told rightly whether a magnet has a net moment or is an antiferromagnet in 74 of 88, and gave a net moment to 14 of the 68 antiferromagnets. Its competing phases and elements may have used any of our builds. Put on one zero, their energies agreed within 0.13 meV per atom in nine of ten, but about one magnetic run in fifty ended in another state."}, "notes": ["The moments are spins alone, and a site's is that within a sphere whose radius is about 0.4 of its atom's shortest bond.", "The gap in r²SCAN+rVV10 is typically 20 to 30% too narrow, by our tests."], "caution": "Some of these results are doubtful; see the notes after them.", "values": {"magnetic_order": "antiferromagnetic", "kind_of_order_is_decided_in_this_method": false, "net_moment_μB_per_formula_unit": 0.0, "site_moments_μB": {"Gd": [6.98, -6.98]}, "list_of_orders": [{"order": "the ground state's order (spins opposed in all of the Gd–Gd pairs at 4.25 Å, none at 4.48 Å, none at 4.62 Å and none at 6.93 Å)", "energy_meV_per_magnetic_atom": -0.5}, {"order": "spins opposed in all of the Gd–Gd pairs at 4.25 Å, none at 4.48 Å, none at 4.62 Å and all at 6.93 Å", "energy_meV_per_magnetic_atom": -0.5}, {"order": "spins opposed in all of the Gd–Gd pairs at 4.25 Å, all at 4.48 Å, none at 4.62 Å and none at 6.93 Å", "energy_meV_per_magnetic_atom": -0.4}, {"order": "spins opposed in all of the Gd–Gd pairs at 4.25 Å, all at 4.48 Å, none at 4.62 Å and all at 6.93 Å", "energy_meV_per_magnetic_atom": -0.4}, {"order": "parallel spins", "energy_meV_per_magnetic_atom": 0}]}, "structure": {"cell": {"a": 6.504, "b": 6.693, "c": 6.93, "alpha": 85.99, "beta": 87.73, "gamma": 83.35}, "sites": [["Gd", "2i", 0.2112, 0.2033, 0.0659], ["P", "2i", 0.3032, 0.7666, 0.7938], ["Se", "2i", 0.1139, 0.5206, 0.7469], ["S", "2i", 0.0946, 0.0185, 0.739], ["S", "2i", 0.3792, 0.7696, 0.0811], ["S", "2i", 0.4427, 0.2485, 0.379]], "relaxed_in": "r²SCAN+rVV10", "starting_structure": "a calculated one from the Open Quantum Materials Database"}, "ground_state": {"method": "r²SCAN+rVV10", "program": "dft", "energy_above_hull_meV_per_atom": 26}, "notes_on_the_results": {"notes": ["By their coarse meshes of k-points, the list's energies can be several meV off.", "The lowest orders that were compared lie within 1 meV per magnetic atom of each other, so in this method the crystal would order only below about 10 K, if at all, unless other pairs of spins couple more strongly.", "The magnetic order is undecided, since the lowest states are too close to rank with confidence. One of them has a net moment of 7.0 μB per formula unit, and the values are for another. Spins are opposed in all of the Gd–Gd pairs at 4.25 Å and in none at 4.48 Å.", "This is the lowest state found from 21 collinear starts. The list's distances and energies, per Gd, are from rougher runs with fewer k-points, on the structure relaxed from parallel spins. With the full k-points, and relaxed only where that promised a gain, this state lies 0.5 meV per Gd below parallel spins. Relaxing this order promised next to no gain, so its structure is the one to which the parallel start relaxed. The gap depends on the order: in r²SCAN+rVV10 and on the same k-points, another state, with a net moment of 7.0 μB per formula unit, has a gap that is 0.11 eV narrower. The list leaves out further states, from −0.2 up."]}}